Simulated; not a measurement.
{"material": "amorphous Hf₀.₆Ta₀.₄O₁.₃₄N₀.₅₇ on Si", "family": "amorphous insulators on silicon, germanium and other cubic channels", "design": {"channel": "Si", "host": "Hf", "guest": "Ta", "share": 0.4, "nitrogen": 0.3}, "what": "one periodic stack of amorphous Hf₀.₆Ta₀.₄O₁.₃₄N₀.₅₇ and Si(001), with two interfaces", "formula": "Hf24Ta16N28O62Si88", "method": "A stack is periodic, with two abrupt interfaces on Si(001), and has no native oxide, interlayer, hydrogen or fixed charge. The insulator has just enough extra anions to take the electrons of the faces' cut bonds. The insulator was melted and quenched between the faces by the learned potential PET-MAD, with every mass set to 25 u, under restraints that keep the channel whole, its back bonds free of anions, the anions apart and the film unpolarised. Then r²SCAN relaxed it for up to about eight steps at one k-point, with the channel's inner planes held, and lined up the two sides by the potentials at their atoms. The insulator's edges are medians over 6 cells of the glass alone, which PET-MAD quenched and r²SCAN relaxed. They are from PBE0 with 1/ε∞ of exact exchange, in one snapshot of PET-MAD's zero-point and 300 K vibrations. The channel's edges are HSE06's at r²SCAN's lattice, with the valence edge raised as spin–orbit coupling raises r²SCAN's. The code is our DFT code, but for the channel's lattice and spin–orbit shift and the glass's ε∞, which are VASP's.", "check_against_measurements": {"summary": "This method failed its check, against internal photoemission from one group on 12 channels and photoemission from seven groups on silicon. Between channels, a change in the insulator's conduction edge over the channel's valence edge was 0.68 eV off (root mean square), where 0.5 was allowed and predicting no change gives 0.70. A change of insulator was 0.69 eV off for electrons, against 0.64, and 0.87 for holes, against 0.92. Without silica, both were about twice as far off as predicting no change. Against internal photoemission, the conduction edges of insulators other than silica lay 0.5 eV too low on silicon, on average, and 0.5 eV too high on germanium. Barriers for holes were 0.7 eV too high on average, and Al₂O₃'s and HfO₂'s on silicon 0.9 to 2.3 eV too high. Nine of the alloy channels weren't compared, SiGe among them. The channel's gap, which the barrier for electrons subtracts, is unchecked, as are the density, the permittivity and the bonds.", "properties": {}}, "caveats": ["The potential feels no long-range field, and it sets where the ions near the interface end up, and so the interface's dipole. Melting eight pairs again in r²SCAN moved their mean barriers by up to 0.7 eV, and the standard errors leave that out.", "A stack has a gap if r²SCAN gives it over 0.3 eV at its one k-point. The others are averaged in, and the mean is unsound if they are the majority.", "By our own rule, a cell is partly crystallised if its cations' strongest Bragg peak is over half a perfect crystal's. Glassy ones have 0.15 to 0.4 of it, and some lie between.", "The hybrid's gaps of these glasses can miss those of real films by about 2 eV either way. Silica's is 9.9 eV against a measured 8.9 (Afanas'ev and Stesmans, 2000)."], "against_photoemission": "This very pair wasn't compared. In the check's HfO₂ on Si, the insulator's conduction edge over the channel's valence edge is 0.65 eV below the median of 3 series of measurements (whose values span 0.1 eV), and the barrier for holes is 1.12 eV above the median of 6 series of measurements (whose values span 0.6 eV). In the check's Hf₀.₇Si₀.₃O₂ on Si, the insulator's conduction edge over the channel's valence edge is 0.37 eV below the median of 2 series of measurements (whose values span 0.5 eV), and the barrier for holes is 1.20 eV above the median of 2 series of measurements (whose values span 0.6 eV). In the check's Hf₀.₉Si₀.₁O₂ on Si, the insulator's conduction edge over the channel's valence edge is 0.25 eV below one group's measured value, and the barrier for holes is 0.63 eV above one group's measured value. Nitrogen moves the valence edge, and this design may miss by another amount.", "this_stack": {"electron_barrier_ev": 0.413, "hole_barrier_ev": 2.578, "r2scan_gap_at_one_k_point_ev": 0.761}, "mean_of_all_stacks": {"electron_barrier_ev": 0.429, "hole_barrier_ev": 2.562, "percent_with_a_gap": 100.0}, "partly_crystallised": false, "strongest_bragg_peak_of_the_cations": 0.288, "mean_atom_of_the_channel_faces": {"bonds_to_insulator_anions": 2.0, "bonds_to_insulator_cations": 0.125, "bonds_along_the_face": 0.0, "share_with_under_four_bonds": 0.0}, "largest_force_left_ev_angstrom": 0.061, "quench_ps": 13.8, "structure_from_learned_potential": {"lattice_angstrom": [[10.88, 0.0, 0.0], [0.0, 10.88, 0.0], [0.0, 0.0, 30.456]], "sites_fractional": [["Si", 0.008, 0.0345, 0.4526], ["Si", 0.2209, 0.2336, 0.4424], ["Si", 0.9882, 0.4846, 0.4366], ["Si", 0.281, 0.7865, 0.4463], ["Si", 0.4786, 0.978, 0.4447], ["Si", 0.7843, 0.2868, 0.4512], ["Si", 0.5067, 0.5281, 0.4583], ["Si", 0.7327, 0.7198, 0.4532], ["Si", 0.1204, 0.3676, 0.3943], ["Si", 0.3744, 0.126, 0.4026], ["Si", 0.1204, 0.8847, 0.4069], ["Si", 0.3783, 0.6291, 0.4045], ["Si", 0.6185, 0.3807, 0.4109], ["Si", 0.8751, 0.135, 0.403], ["Si", 0.6235, 0.8641, 0.404], ["Si", 0.8686, 0.6284, 0.4011], ["Si", 0.9945, 0.2449, 0.3535], ["Si", 0.2475, 0.0004, 0.3584], ["Si", 0.0004, 0.7552, 0.3595], ["Si", 0.2532, 0.5031, 0.3577], ["Si", 0.5025, 0.2542, 0.3603], ["Si", 0.7485, 0.999, 0.3602], ["Si", 0.5012, 0.7468, 0.3569], ["Si", 0.7431, 0.4978, 0.3592], ["Si", 0.125, 0.125, 0.3126], ["Si", 0.375, 0.375, 0.3126], ["Si", 0.125, 0.625, 0.3126], ["Si", 0.375, 0.875, 0.3126], ["Si", 0.625, 0.125, 0.3126], ["Si", 0.875, 0.375, 0.3126], ["Si", 0.625, 0.625, 0.3126], ["Si", 0.875, 0.875, 0.3126], ["Si", 0.0, 0.0, 0.2679], ["Si", 0.25, 0.25, 0.2679], ["Si", 0.0, 0.5, 0.2679], ["Si", 0.25, 0.75, 0.2679], ["Si", 0.5, 0.0, 0.2679], ["Si", 0.75, 0.25, 0.2679], ["Si", 0.5, 0.5, 0.2679], ["Si", 0.75, 0.75, 0.2679], ["Si", 0.125, 0.375, 0.2233], ["Si", 0.375, 0.125, 0.2233], ["Si", 0.125, 0.875, 0.2233], ["Si", 0.375, 0.625, 0.2233], ["Si", 0.625, 0.375, 0.2233], ["Si", 0.875, 0.125, 0.2233], ["Si", 0.625, 0.875, 0.2233], ["Si", 0.875, 0.625, 0.2233], ["Si", 0.0, 0.25, 0.1786], ["Si", 0.25, 0.0, 0.1786], ["Si", 0.0, 0.75, 0.1786], ["Si", 0.25, 0.5, 0.1786], ["Si", 0.5, 0.25, 0.1786], ["Si", 0.75, 0.0, 0.1786], ["Si", 0.5, 0.75, 0.1786], ["Si", 0.75, 0.5, 0.1786], ["Si", 0.125, 0.125, 0.134], ["Si", 0.375, 0.375, 0.134], ["Si", 0.125, 0.625, 0.134], ["Si", 0.375, 0.875, 0.134], ["Si", 0.625, 0.125, 0.134], ["Si", 0.875, 0.375, 0.134], ["Si", 0.625, 0.625, 0.134], ["Si", 0.875, 0.875, 0.134], ["Si", 0.0004, 0.9996, 0.0926], ["Si", 0.2518, 0.251, 0.0855], ["Si", 0.0056, 0.497, 0.0843], ["Si", 0.2562, 0.7427, 0.0897], ["Si", 0.5069, 0.9966, 0.0863], ["Si", 0.7495, 0.25, 0.0891], ["Si", 0.4995, 0.5001, 0.0913], ["Si", 0.7576, 0.7442, 0.0872], ["Si", 0.1299, 0.3742, 0.0343], ["Si", 0.3856, 0.1263, 0.0413], ["Si", 0.1282, 0.8744, 0.0517], ["Si", 0.378, 0.6143, 0.0434], ["Si", 0.6242, 0.3817, 0.0469], ["Si", 0.8775, 0.1198, 0.0474], ["Si", 0.6376, 0.8691, 0.0408], ["Si", 0.8851, 0.6253, 0.0381], ["Si", 0.0214, 0.2054, 0.9982], ["Si", 0.2384, 0.0035, 0.0055], ["Si", 0.0041, 0.7816, 0.9985], ["Si", 0.2835, 0.4843, 0.9887], ["Si", 0.4914, 0.278, 0.998], ["Si", 0.7884, 0.9773, 0.9977], ["Si", 0.5304, 0.7143, 0.0014], ["Si", 0.7396, 0.504, 0.9976], ["O", 0.0733, 0.8717, 0.544], ["O", 0.6151, 0.7366, 0.7156], ["Hf", 0.007, 0.0488, 0.8974], ["Ta", 0.4641, 0.6861, 0.825], ["Ta", 0.1716, 0.2195, 0.5324], ["O", 0.5411, 0.0818, 0.6378], ["Hf", 0.4353, 0.9499, 0.6765], ["O", 0.7952, 0.1562, 0.6085], ["N", 0.6418, 0.6144, 0.974], ["O", 0.4034, 0.2928, 0.8669], ["O", 0.9533, 0.1939, 0.9498], ["N", 0.7578, 0.2248, 0.5033], ["Hf", 0.2313, 0.7947, 0.7319], ["Ta", 0.7801, 0.2247, 0.831], ["O", 0.9156, 0.4894, 0.7485], ["N", 0.5088, 0.0533, 0.7357], ["O", 0.4105, 0.2784, 0.6672], ["N", 0.3634, 0.9037, 0.4721], ["Ta", 0.7431, 0.0474, 0.5038], ["N", 0.2626, 0.5697, 0.9413], ["Ta", 0.2762, 0.754, 0.9369], ["O", 0.0729, 0.1235, 0.8386], ["O", 0.8544, 0.8615, 0.6157], ["N", 0.7264, 0.8913, 0.7816], ["Ta", 0.3567, 0.0941, 0.764], ["O", 0.6531, 0.0995, 0.8197], ["Hf", 0.6998, 0.062, 0.746], ["O", 0.2885, 0.0945, 0.5521], ["O", 0.8538, 0.3951, 0.8299], ["O", 0.1463, 0.4241, 0.7095], ["Ta", 0.7366, 0.7346, 0.7577], ["N", 0.274, 0.9823, 0.7242], ["Hf", 0.2137, 0.5342, 0.8741], ["Ta", 0.967, 0.5116, 0.812], ["N", 0.1202, 0.138, 0.4757], ["O", 0.1123, 0.4247, 0.8036], ["O", 0.6647, 0.3119, 0.8766], ["O", 0.8819, 0.6807, 0.8015], ["Hf", 0.8976, 0.8296, 0.5487], ["O", 0.0132, 0.9799, 0.7239], ["O", 0.5807, 0.2378, 0.9584], ["Ta", 0.0421, 0.5123, 0.5833], ["O", 0.1707, 0.3638, 0.8851], ["N", 0.0476, 0.6176, 0.8576], ["N", 0.5416, 0.2602, 0.571], ["N", 0.8452, 0.1513, 0.8787], ["Hf", 0.704, 0.9283, 0.8485], ["Ta", 0.7819, 0.5524, 0.6088], ["O", 0.1501, 0.6277, 0.7495], ["N", 0.3088, 0.7391, 0.8745], ["O", 0.7895, 0.4017, 0.9622], ["O", 0.5388, 0.8243, 0.8513], ["O", 0.5636, 0.3749, 0.7922], ["O", 0.116, 0.3978, 0.5398], ["N", 0.9083, 0.3824, 0.5962], ["O", 0.0392, 0.1755, 0.5663], ["O", 0.7281, 0.9607, 0.5569], ["Hf", 0.5068, 0.3373, 0.7239], ["O", 0.7691, 0.9843, 0.6886], ["N", 0.1247, 0.5428, 0.6385], ["N", 0.8926, 0.9206, 0.8552], ["O", 0.2795, 0.9186, 0.9642], ["Ta", 0.5953, 0.6886, 0.9173], ["N", 0.3977, 0.5516, 0.6229], ["O", 0.8772, 0.7327, 0.7138], ["O", 0.1883, 0.609, 0.5622], ["O", 0.2387, 0.7247, 0.4938], ["Ta", 0.9977, 0.7918, 0.8375], ["Ta", 0.9577, 0.223, 0.6236], ["O", 0.1011, 0.7496, 0.9599], ["O", 0.309, 0.3352, 0.5884], ["O", 0.3185, 0.8227, 0.5839], ["Hf", 0.723, 0.2908, 0.5659], ["O", 0.013, 0.0425, 0.6447], ["O", 0.5663, 0.8577, 0.642], ["N", 0.3224, 0.0465, 0.8246], ["N", 0.914, 0.6381, 0.5755], ["N", 0.8658, 0.1485, 0.7788], ["N", 0.6699, 0.4705, 0.5697], ["O", 0.1391, 0.2514, 0.6484], ["N", 0.5392, 0.5643, 0.8753], ["N", 0.3911, 0.4922, 0.7137], ["O", 0.8648, 0.5146, 0.6668], ["N", 0.3478, 0.7797, 0.7876], ["O", 0.1322, 0.1674, 0.7498], ["Hf", 0.511, 0.6234, 0.6777], ["O", 0.1784, 0.1071, 0.9121], ["Hf", 0.2344, 0.5306, 0.5058], ["O", 0.0859, 0.5483, 0.469], ["O", 0.8899, 0.3918, 0.4614], ["Hf", 0.2721, 0.4078, 0.6571], ["Hf", 0.1508, 0.0929, 0.6839], ["O", 0.3458, 0.5259, 0.8213], ["Hf", 0.256, 0.4652, 0.7601], ["N", 0.105, 0.8732, 0.7943], ["Hf", 0.6913, 0.9757, 0.6257], ["Hf", 0.9346, 0.8791, 0.6755], ["Hf", 0.2664, 0.6877, 0.6239], ["Hf", 0.7552, 0.2335, 0.9359], ["O", 0.9034, 0.8869, 0.98], ["O", 0.3007, 0.0454, 0.644], ["N", 0.4292, 0.5054, 0.507], ["N", 0.4612, 0.7586, 0.9513], ["Ta", 0.5291, 0.3963, 0.8511], ["O", 0.6788, 0.2455, 0.7265], ["O", 0.3495, 0.2743, 0.7607], ["O", 0.7175, 0.7984, 0.9005], ["N", 0.3565, 0.7601, 0.6815], ["O", 0.7964, 0.7569, 0.4994], ["O", 0.7439, 0.0533, 0.955], ["Ta", 0.2581, 0.8791, 0.8327], ["Hf", 0.2505, 0.8968, 0.5329], ["Hf", 0.2359, 0.2048, 0.8657], ["O", 0.659, 0.6391, 0.6353], ["O", 0.6092, 0.6486, 0.7929], ["Hf", 0.4049, 0.1778, 0.6065], ["O", 0.6229, 0.6226, 0.4653], ["N", 0.8987, 0.9818, 0.4892], ["Ta", 0.022, 0.0669, 0.7797], ["O", 0.2646, 0.3203, 0.4849], ["O", 0.1284, 0.1014, 0.9947], ["O", 0.1178, 0.8818, 0.8794], ["O", 0.0941, 0.766, 0.6774], ["O", 0.9049, 0.2658, 0.6811], ["Hf", 0.0282, 0.5829, 0.6981], ["O", 0.3837, 0.3722, 0.9795], ["Hf", 0.8005, 0.386, 0.7111], ["O", 0.5873, 0.0309, 0.4777], ["O", 0.6319, 0.4657, 0.7], ["Hf", 0.4763, 0.4435, 0.5692]]}, "structure_after_r2scan": {"lattice_angstrom": [[10.88, 0.0, 0.0], [0.0, 10.88, 0.0], [0.0, 0.0, 30.456]], "sites_fractional": [["Si", 0.0115, 0.0336, 0.4522], ["Si", 0.2217, 0.2348, 0.4413], ["Si", 0.9875, 0.4836, 0.4368], ["Si", 0.2813, 0.7862, 0.4457], ["Si", 0.4794, 0.9789, 0.4442], ["Si", 0.7854, 0.2853, 0.4513], ["Si", 0.51, 0.5285, 0.4574], ["Si", 0.7319, 0.7225, 0.4532], ["Si", 0.1191, 0.3682, 0.3941], ["Si", 0.3759, 0.1278, 0.4026], ["Si", 0.1214, 0.8836, 0.4069], ["Si", 0.3782, 0.6283, 0.4044], ["Si", 0.6207, 0.3806, 0.4109], ["Si", 0.876, 0.1329, 0.4033], ["Si", 0.6233, 0.8644, 0.4039], ["Si", 0.8687, 0.6296, 0.4019], ["Si", 0.994, 0.2444, 0.3533], ["Si", 0.2483, 0.0008, 0.3584], ["Si", 0.0004, 0.7548, 0.3593], ["Si", 0.253, 0.5025, 0.3574], ["Si", 0.5035, 0.2551, 0.3599], ["Si", 0.7483, 0.9984, 0.3598], ["Si", 0.5017, 0.7466, 0.3566], ["Si", 0.7445, 0.4985, 0.3592], ["Si", 0.125, 0.125, 0.3126], ["Si", 0.375, 0.375, 0.3126], ["Si", 0.125, 0.625, 0.3126], ["Si", 0.375, 0.875, 0.3126], ["Si", 0.625, 0.125, 0.3126], ["Si", 0.875, 0.375, 0.3126], ["Si", 0.625, 0.625, 0.3126], ["Si", 0.875, 0.875, 0.3126], ["Si", 0.0, 0.0, 0.2679], ["Si", 0.25, 0.25, 0.2679], ["Si", 0.0, 0.5, 0.2679], ["Si", 0.25, 0.75, 0.2679], ["Si", 0.5, 0.0, 0.2679], ["Si", 0.75, 0.25, 0.2679], ["Si", 0.5, 0.5, 0.2679], ["Si", 0.75, 0.75, 0.2679], ["Si", 0.125, 0.375, 0.2233], ["Si", 0.375, 0.125, 0.2233], ["Si", 0.125, 0.875, 0.2233], ["Si", 0.375, 0.625, 0.2233], ["Si", 0.625, 0.375, 0.2233], ["Si", 0.875, 0.125, 0.2233], ["Si", 0.625, 0.875, 0.2233], ["Si", 0.875, 0.625, 0.2233], ["Si", 0.0, 0.25, 0.1786], ["Si", 0.25, 0.0, 0.1786], ["Si", 0.0, 0.75, 0.1786], ["Si", 0.25, 0.5, 0.1786], ["Si", 0.5, 0.25, 0.1786], ["Si", 0.75, 0.0, 0.1786], ["Si", 0.5, 0.75, 0.1786], ["Si", 0.75, 0.5, 0.1786], ["Si", 0.125, 0.125, 0.134], ["Si", 0.375, 0.375, 0.134], ["Si", 0.125, 0.625, 0.134], ["Si", 0.375, 0.875, 0.134], ["Si", 0.625, 0.125, 0.134], ["Si", 0.875, 0.375, 0.134], ["Si", 0.625, 0.625, 0.134], ["Si", 0.875, 0.875, 0.134], ["Si", 0.9984, 0.002, 0.0929], ["Si", 0.2496, 0.2522, 0.0852], ["Si", 0.0035, 0.4981, 0.0843], ["Si", 0.2531, 0.7452, 0.0902], ["Si", 0.5037, 0.9995, 0.0866], ["Si", 0.7473, 0.2516, 0.0894], ["Si", 0.4977, 0.5007, 0.0916], ["Si", 0.755, 0.7455, 0.0874], ["Si", 0.1254, 0.3747, 0.0335], ["Si", 0.3817, 0.1279, 0.0405], ["Si", 0.1237, 0.8747, 0.0521], ["Si", 0.3721, 0.6148, 0.0446], ["Si", 0.6202, 0.3808, 0.0471], ["Si", 0.8741, 0.1222, 0.0476], ["Si", 0.6319, 0.8705, 0.0417], ["Si", 0.8807, 0.6257, 0.0381], ["Si", 0.016, 0.205, 0.9974], ["Si", 0.2323, 0.0044, 0.0065], ["Si", 0.997, 0.7841, 0.9996], ["Si", 0.2784, 0.4886, 0.9895], ["Si", 0.4854, 0.2822, 0.9977], ["Si", 0.7824, 0.9797, 0.9999], ["Si", 0.5214, 0.7168, 0.0035], ["Si", 0.7337, 0.5038, 0.9988], ["O", 0.0772, 0.8706, 0.5447], ["O", 0.6281, 0.7241, 0.7188], ["Hf", 0.0064, 0.0463, 0.9004], ["Ta", 0.4737, 0.6927, 0.8262], ["Ta", 0.1739, 0.2208, 0.5313], ["O", 0.5432, 0.0774, 0.6351], ["Hf", 0.4402, 0.9532, 0.6762], ["O", 0.7999, 0.1579, 0.609], ["N", 0.6341, 0.6158, 0.9764], ["O", 0.4053, 0.2939, 0.8647], ["O", 0.9492, 0.1924, 0.9479], ["N", 0.7581, 0.2209, 0.5032], ["Hf", 0.2403, 0.7919, 0.7299], ["Ta", 0.7844, 0.2163, 0.8306], ["O", 0.9204, 0.4894, 0.7498], ["N", 0.511, 0.0629, 0.7338], ["O", 0.4123, 0.2737, 0.6665], ["N", 0.3637, 0.9037, 0.4711], ["Ta", 0.7456, 0.0434, 0.5033], ["N", 0.258, 0.5766, 0.9421], ["Ta", 0.2632, 0.7622, 0.9347], ["O", 0.0697, 0.1227, 0.8416], ["O", 0.8603, 0.862, 0.6166], ["N", 0.7383, 0.8922, 0.7854], ["Ta", 0.3551, 0.0969, 0.7633], ["O", 0.6519, 0.104, 0.8164], ["Hf", 0.7018, 0.0595, 0.7481], ["O", 0.2909, 0.0941, 0.5511], ["O", 0.8724, 0.3818, 0.8324], ["O", 0.1544, 0.4273, 0.7089], ["Ta", 0.7487, 0.7342, 0.7618], ["N", 0.2808, 0.9786, 0.7232], ["Hf", 0.2279, 0.5285, 0.8756], ["Ta", 0.9792, 0.5017, 0.8122], ["N", 0.1224, 0.1397, 0.4749], ["O", 0.1221, 0.4141, 0.8024], ["O", 0.6677, 0.3133, 0.8745], ["O", 0.8918, 0.6761, 0.8054], ["Hf", 0.9009, 0.8314, 0.5487], ["O", 0.0244, 0.9812, 0.7238], ["O", 0.5701, 0.2434, 0.9561], ["Ta", 0.0499, 0.5147, 0.5827], ["O", 0.1743, 0.362, 0.8867], ["N", 0.0642, 0.6096, 0.8572], ["N", 0.545, 0.2598, 0.5705], ["N", 0.8287, 0.1252, 0.8788], ["Hf", 0.7164, 0.9365, 0.8542], ["Ta", 0.7896, 0.552, 0.6085], ["O", 0.1555, 0.6277, 0.75], ["N", 0.3232, 0.7394, 0.8732], ["O", 0.7818, 0.4005, 0.9628], ["O", 0.5427, 0.8371, 0.848], ["O", 0.5643, 0.3813, 0.7907], ["O", 0.1202, 0.3984, 0.5394], ["N", 0.9167, 0.3856, 0.5971], ["O", 0.0432, 0.1776, 0.5662], ["O", 0.7316, 0.9632, 0.5577], ["Hf", 0.5138, 0.3301, 0.7225], ["O", 0.7753, 0.985, 0.69], ["N", 0.1321, 0.5457, 0.6382], ["N", 0.901, 0.901, 0.8666], ["O", 0.2736, 0.9192, 0.9649], ["Ta", 0.5863, 0.6905, 0.9206], ["N", 0.4038, 0.5516, 0.6228], ["O", 0.8872, 0.7361, 0.7169], ["O", 0.1973, 0.6074, 0.5616], ["O", 0.2402, 0.7243, 0.4935], ["Ta", 0.0058, 0.7826, 0.8419], ["Ta", 0.9625, 0.2253, 0.6238], ["O", 0.0906, 0.7509, 0.9599], ["O", 0.3136, 0.3352, 0.5885], ["O", 0.3268, 0.8238, 0.5824], ["Hf", 0.7255, 0.288, 0.5657], ["O", 0.0166, 0.0433, 0.6449], ["O", 0.5769, 0.8561, 0.6468], ["N", 0.3229, 0.047, 0.8235], ["N", 0.9196, 0.6386, 0.575], ["N", 0.8758, 0.1346, 0.7812], ["N", 0.6751, 0.4671, 0.5711], ["O", 0.1409, 0.2518, 0.6491], ["N", 0.5361, 0.5672, 0.8765], ["N", 0.4008, 0.4896, 0.7128], ["O", 0.8706, 0.5194, 0.6676], ["N", 0.3503, 0.7776, 0.7871], ["O", 0.1502, 0.1625, 0.7513], ["Hf", 0.5222, 0.624, 0.677], ["O", 0.1815, 0.1036, 0.9125], ["Hf", 0.238, 0.5306, 0.5039], ["O", 0.0847, 0.5471, 0.4699], ["O", 0.8906, 0.39, 0.462], ["Hf", 0.2811, 0.4103, 0.6571], ["Hf", 0.1569, 0.0922, 0.6827], ["O", 0.3546, 0.5243, 0.8206], ["Hf", 0.2667, 0.4654, 0.7599], ["N", 0.1038, 0.8787, 0.7986], ["Hf", 0.6981, 0.9746, 0.6269], ["Hf", 0.9385, 0.8798, 0.6768], ["Hf", 0.2748, 0.6877, 0.6222], ["Hf", 0.7441, 0.2347, 0.9357], ["O", 0.898, 0.8914, 0.9812], ["O", 0.3032, 0.0446, 0.6431], ["N", 0.4336, 0.5028, 0.5064], ["N", 0.4504, 0.7575, 0.953], ["Ta", 0.5296, 0.3998, 0.8495], ["O", 0.6907, 0.2476, 0.7318], ["O", 0.3542, 0.2774, 0.7596], ["O", 0.7009, 0.8118, 0.9054], ["N", 0.3644, 0.7584, 0.6808], ["O", 0.7944, 0.7622, 0.4999], ["O", 0.7326, 0.0601, 0.9589], ["Ta", 0.2648, 0.876, 0.8319], ["Hf", 0.2536, 0.8969, 0.5319], ["Hf", 0.2359, 0.2028, 0.8663], ["O", 0.6675, 0.6427, 0.6338], ["O", 0.6251, 0.6484, 0.7977], ["Hf", 0.4065, 0.1766, 0.6045], ["O", 0.6234, 0.6249, 0.4664], ["N", 0.9043, 0.9816, 0.4898], ["Ta", 0.0361, 0.0613, 0.7806], ["O", 0.267, 0.3215, 0.4839], ["O", 0.1197, 0.0972, 0.9929], ["O", 0.1346, 0.866, 0.884], ["O", 0.0996, 0.7659, 0.6775], ["O", 0.9077, 0.2681, 0.6814], ["Hf", 0.0356, 0.584, 0.6981], ["O", 0.3798, 0.3786, 0.9791], ["Hf", 0.8057, 0.388, 0.7112], ["O", 0.5871, 0.0293, 0.4781], ["O", 0.6364, 0.4535, 0.6935], ["Hf", 0.4824, 0.4437, 0.5684]]}, "definitions": "The barrier for holes is the channel's valence edge less the insulator's, and that for electrons is the insulator's conduction edge less the channel's. By our own rule, the glass's valence edge passes over one filled level for every 20 anions, which in oxides usually puts it 0.2 to 0.7 eV under the highest, and with nitrogen can put it further. Its conduction edge passes over up to as many empty levels that are spread over fewer than ten atoms.", "run_times": ["r²SCAN and HSE06 on the channel's crystal in our DFT code (8 atoms): 26 s on 16 vCPUs (Intel Xeon).", "melt, quench and vibrations of the glass with PET-MAD, 6 runs (102 atoms): 3,361 to 5,894 s each on 4 vCPUs (AMD EPYC).", "r²SCAN relaxation of the glass in our DFT code, 6 runs (102 atoms): 476 to 1,378 s each on 16 vCPUs (Intel Xeon).", "levels of the glass in our DFT code, once with HSE06 and twice with dielectric-dependent PBE0, 6 runs (102 atoms): 443 to 1,097 s each on 16 vCPUs (AMD EPYC, Intel Xeon).", "melt and quench of the insulator on the channel with PET-MAD, 10 runs (218 atoms): 842 to 1,650 s each on 16 vCPUs (AMD EPYC, Intel Xeon).", "r²SCAN relaxation of the stack in our DFT code, 10 runs (218 atoms): 162 to 438 s each on 16 vCPUs (AMD EPYC, Intel Xeon)."]}